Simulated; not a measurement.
{"formula": "GdNiSb", "space_group": "F-43m", "property": "orbital make-up of the electronic states", "method": {"name": "r²SCAN, with Löwdin's projections of the states", "program": "our DFT code", "known_error": "In our tests on 61 crystals, our DFT code and VASP agreed within 0.05 eV on a centre and 1 point on a share nine times in ten, but another choice of orbitals often changes a share by 10 to 60% of itself, and typically moves a centre by 0.1 eV, or by 0.3 for an early metal's d and 0.7 for a metal's p."}, "notes": ["Our DFT code projects the states on free atoms' orbitals, made orthogonal by Löwdin's method, and our own script averages over energy, so counts and shares are approximate.", "A shell's centre is the mean energy of the middle 80% of its filled states, over all its element's atoms, and its marks are the means around their 10% and 90% points. Its count includes its share of the bonds, so a formally empty shell has one too.", "r²SCAN puts Gd's filled 4f states about 3 eV too high, and its empty ones too low.", "Energies are from the valence-band top, and states are counted down to −12 eV, or −17 for Gd 5d, Sb 5s and Sb 5p. A shell may have gaps between its marks, so its centre is a mean and needn't be a level. Weight in a distant band can pull a mark far out, and the centre too.", "The shares of the highest filled and the lowest empty state are means over any states that are degenerate with them. Those within 0.3 eV can differ, since a flatter band nearby can outweigh that state.", "The rest of the states lies in shells that aren't named, such as most elements' outer s, or in no orbital, as between the atoms. Most metals' empty p shells aren't projected on, so their neighbours' counts and shares take in part of that weight.", "The d shell of Gd is wide enough to take in part of the neighbours' states, so its weight in the filled states can be too high.", "These states are calculated without spin–orbit coupling, which would split Gd 4f and Sb 5p.", "The remaining notes are on the crystal's structure and ground state.", "r²SCAN can choose the wrong magnetic order, or give one to a crystal that really has none."], "caution": "The crystal's structure or ground state is in some doubt; see the notes after the results.", "structure": {"cell": {"a": 6.374}, "sites": [["Gd", "4a", 0, 0, 0], ["Ni", "4c", 0.25, 0.25, 0.25], ["Sb", "4b", 0.5, 0.5, 0.5]], "relaxed_in": "r²SCAN", "starting_structure": "a calculated one from the Materials Project"}, "values": {"filled_shells": {"Gd 5d": {"electrons_per_atom": 2.4, "centre_eV": -2.51, "lower_mark_eV": null, "upper_mark_eV": -0.7}, "Gd 4f": {"electrons_per_atom": 7.1, "centre_eV": -4.93, "lower_mark_eV": -5.0, "upper_mark_eV": -4.8}, "Ni 3d": {"electrons_per_atom": 8.9, "centre_eV": -1.65, "lower_mark_eV": -2.9, "upper_mark_eV": -0.9}, "Sb 5s": {"electrons_per_atom": 1.5, "centre_eV": -9.73, "lower_mark_eV": -10.2, "upper_mark_eV": -7.8}, "Sb 5p": {"electrons_per_atom": 3.7, "centre_eV": -3.05, "lower_mark_eV": -4.7, "upper_mark_eV": -0.9}}, "shares_within_0.3_eV_of_the_valence_band_top_percent": {"Gd 5d": 55, "Sb 5p": 20, "Ni 3d": 16, "Gd 4f": 3, "the rest": 6}, "shares_within_0.3_eV_of_the_conduction_band_bottom_percent": {"Gd 5d": 41, "Ni 3d": 38, "Sb 5p": 14, "Gd 4f": 2, "the rest": 5}, "shares_of_the_highest_filled_state_percent": {"Gd 5d": 67, "Sb 5p": 17, "Ni 3d": 6, "Gd 4f": 3, "the rest": 7}, "shares_of_the_lowest_empty_state_percent": {"Ni 3d": 45, "Gd 5d": 39, "Sb 5p": 13, "the rest": 3}}, "ground_state": {"method": "r²SCAN", "program": "our DFT code", "energy_above_hull_meV_per_atom": 0, "magnetic_order": "antiferromagnetic"}, "notes_on_the_results": {"notes": ["Part of Gd 5d lies far down, among the s bands, which pull its lower mark down to −7.3 eV, so that isn't given as a value.", "The remaining notes are on the crystal's structure and ground state.", "Learned potentials relaxed some other structures of this formula and put them higher, and DFT didn't calculate them, so one may still be lower.", "Without spin–orbit coupling, a narrow gap in r²SCAN of a compound of Sb, Te, Hg or Tl can be too wide as well as too narrow."]}, "run_times": {"this_property": ["Our DFT code, r²SCAN single point with density of states (6 atoms, 8×8×8 k-mesh, 15×15×15 k-mesh for the density of states, spin-polarised): 62 s on 16 vCPUs (AMD EPYC)."]}}